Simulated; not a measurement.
{"material": "amorphous SiO₂/largely crystalline HfO₂ with an oxide layer of 50% Li and 50% Ti", "family": "dipole layers between amorphous silica and largely crystalline hafnia", "design": {"dopant": "Li", "codopant": "Ti", "share": 50}, "added_cations_1e14_per_cm2": {"Li": 3.63, "Ti": 3.63}, "method": "Learned potentials made this structure. NEP89 quenched the two films, and PET-MAD relaxed them, and then, with every mass set to 25 u, melted the middle of the stack at 5000 K, held it at 3200 K for 4.5 ps, cooled it to 1400 K in 9 ps and then to 100 K, and relaxed it. r²SCAN at 500 eV (PAW, Γ point, dipole correction) then relaxed it for up to 12 steps, towards 0.12 eV/Å. Atoms tagged 0 stayed where the potentials put them, and those tagged 2 moved as one body. The undoped stacks' and crystalline oxides' values were calculated beforehand in the DFT code, with the same PAW files. A threshold shift is the vacuum step of a blank, which is the same stack with a layer of HfO₂, less this stack's.", "check_against_measurements": "This method missed its check: for six elements, differences between mean shifts were 0.32 V off, where 0.25 was allowed and predicting no change gives 0.44. That supports a large change's direction, and not its size. The other quantities are unchecked. No measured shift was compared for Li. Measured with Ti alone, in other stacks: about +0.25 V for 1 nm of its oxide (Maeng et al., Applied Physics Letters 96, 082905, 2010).", "limits": "There is no silicon channel, gate metal or fixed charge, and the layer was put at the interface by hand. The potentials have no explicit long-range electrostatics. PET-MAD's energies favour large dipoles more than r²SCAN's do, so it probably exaggerates differences between layers. The slab's free faces can set its gap. The melt's height is fixed by an assumed volume for each oxide, which the added thickness mostly repeats.", "note": "This is one small glass. Its step scatters from glass to glass by 0.6 to 1.2 V, depending on the layer, so only the mean of many is a prediction. A state's shares are as the DFT code divides it among the atoms, and another division would give other shares.", "zero_of_the_shifts": "The blank only adds HfO₂ to HfO₂, which should shift nothing, yet its vacuum step lies 0.26 ± 0.05 V from that of the stack with no layer, for an unknown cause. So the zero of these shifts is unsure by about that much, and those from the blank were mostly more negative than the measured ones.", "threshold_shift_of_all_cells_V": {"mean": -0.652, "standard_error": 0.075, "cells": 128, "mean_from_the_stack_with_no_layer": -0.387}, "r2SCAN": {"vacuum_step_hafnia_less_silica_eV": -0.635, "slab_gap_eV": 3.407, "highest_filled_state_shares": {"O": 0.95, "Si": 0.0, "Hf": 0.05, "Ti": 0.0, "Li": 0.0}, "lowest_empty_state_shares": {"O": 0.21, "Si": 0.01, "Hf": 0.03, "Ti": 0.75, "Li": 0.0}, "threshold_shift_V": -0.099, "largest_force_left_eV_per_angstrom": 0.088, "dopants": {"Li": {"effective_coordination_number": 3.33, "oxygen_bond_angstrom": 1.981, "share_of_its_oxygens_on_Si": 0.2, "share_of_its_oxygens_on_Hf": 0.93}, "Ti": {"effective_coordination_number": 3.92, "oxygen_bond_angstrom": 1.822, "share_of_its_oxygens_on_Si": 0.38, "share_of_its_oxygens_on_Hf": 0.62}}, "Si_O_Si_bridges": 42, "oxygens_on_one_Si": 12, "O_O_bonds": 0}, "structure_from_the_learned_potentials": {"cell_angstrom": [10.5, 10.5, 28.0], "elements": "O O Si O O O O O O O Si O O O Si Si O O Si Si O O Si Si O O Si O Si Si O Si Si Si Si Si O Si Si O Si O Si O O O O O Si O O O O O O Si O O O O O O O Si O O Si O O O O O O Hf Hf Hf O O O Hf O O O O O Hf O O O Hf Hf Hf O O O Hf O O O O O Hf O O O O O O O Hf O O O O Hf O Hf O O Hf Hf O O O Hf O O O O O Hf O Hf Hf Hf Hf O Hf O O O Hf O Hf Ti O Ti Li O Ti O O O Li Ti Li O O O Li O O", "tags": "101000101101001011110110100000111000111111111010111100001000001000010111221122212111221111121222212112122121221211111212211122222221111211122221111111111111111111", "positions_angstrom": [[8.498, 8.732, 10.011], [10.096, 2.97, 6.04], [7.532, 4.042, 16.919], [10.276, 7.886, 8.164], [8.275, 9.634, 7.52], [0.673, 5.413, 7.282], [8.31, 4.614, 10.381], [6.567, 9.819, 5.375], [0.922, 6.122, 9.661], [7.247, 2.788, 17.895], [7.968, 6.648, 6.389], [7.444, 6.344, 13.194], [10.433, 0.871, 7.585], [6.603, 4.826, 8.381], [6.213, 6.8, 12.196], [10.237, 1.318, 6.03], [5.33, 3.694, 13.118], [7.687, 2.57, 12.596], [8.752, 1.495, 11.99], [2.226, 5.783, 10.555], [8.426, 7.992, 5.533], [3.228, 2.223, 11.009], [6.141, 2.736, 12.122], [3.906, 7.888, 7.939], [2.72, 7.344, 10.752], [9.047, 0.356, 5.406], [1.273, 0.52, 8.416], [5.052, 3.951, 6.56], [8.095, 9.594, 5.907], [8.754, 8.41, 8.472], [6.076, 3.354, 10.612], [2.732, 8.937, 10.296], [3.056, 2.858, 9.545], [2.573, 0.771, 5.876], [4.541, 2.48, 7.011], [5.128, 10.182, 6.04], [7.874, 0.209, 15.166], [0.47, 4.777, 12.431], [7.972, 9.03, 11.51], [6.512, 8.34, 11.755], [6.746, 4.701, 9.997], [3.026, 9.782, 11.648], [8.998, 6.897, 13.243], [2.947, 4.508, 9.754], [1.972, 5.306, 12.084], [2.347, 10.496, 7.312], [7.977, 0.097, 11.761], [4.578, 6.407, 7.79], [9.476, 3.537, 10.063], [0.167, 3.813, 11.149], [6.115, 5.958, 10.819], [9.124, 1.997, 10.476], [7.896, 7.128, 7.958], [5.435, 1.147, 6.722], [3.135, 2.264, 6.214], [9.962, 4.317, 7.003], [9.939, 1.348, 13.089], [4.354, 2.448, 8.617], [2.32, 7.533, 7.701], [6.473, 6.124, 6.032], [8.878, 5.3, 6.279], [1.109, 0.936, 5.195], [3.991, 8.814, 9.277], [0.96, 6.769, 8.176], [9.624, 3.639, 8.449], [4.681, 8.892, 6.926], [5.628, 5.337, 7.183], [1.758, 2.014, 8.968], [3.78, 10.468, 5.116], [8.993, 8.378, 12.59], [0.436, 4.25, 13.961], [1.476, 9.832, 9.586], [5.702, 5.6, 20.873], [6.957, 2.098, 22.454], [5.568, 1.95, 18.71], [3.074, 10.48, 17.649], [8.425, 5.602, 21.06], [5.703, 2.099, 20.872], [5.665, 0.349, 22.829], [0.589, 8.139, 15.736], [5.663, 7.355, 22.829], [1.575, 0.45, 18.885], [2.814, 1.387, 13.573], [2.441, 5.842, 18.032], [0.41, 3.851, 22.821], [9.542, 7.35, 21.347], [3.506, 3.781, 15.566], [7.679, 5.423, 17.736], [4.682, 3.824, 19.074], [9.651, 0.847, 15.086], [6.156, 9.982, 15.841], [6.959, 9.097, 22.454], [6.288, 4.229, 15.908], [3.178, 2.101, 21.068], [5.706, 9.096, 20.871], [9.54, 3.85, 21.346], [0.411, 0.35, 22.822], [9.575, 0.419, 19.237], [8.427, 9.1, 21.061], [5.091, 1.152, 15.288], [7.362, 7.66, 19.213], [4.289, 7.353, 21.359], [4.467, 0.221, 19.274], [8.107, 7.349, 22.877], [2.852, 3.851, 22.881], [4.511, 7.486, 19.223], [5.664, 3.853, 22.829], [1.858, 3.508, 19.077], [8.104, 3.85, 22.873], [1.702, 9.099, 22.454], [9.79, 3.85, 19.176], [0.41, 7.35, 22.822], [9.988, 1.509, 16.915], [6.534, 0.275, 17.831], [3.192, 4.027, 17.741], [1.746, 8.755, 17.428], [0.335, 2.152, 18.658], [0.453, 5.594, 20.865], [6.903, 8.298, 16.78], [1.703, 5.598, 22.453], [6.959, 5.6, 22.454], [10.068, 7.303, 19.184], [2.211, 7.846, 14.615], [5.104, 9.078, 14.357], [9.54, 0.351, 21.348], [3.175, 9.103, 21.068], [2.851, 0.351, 22.884], [3.176, 5.602, 21.067], [0.45, 2.098, 20.866], [8.106, 0.349, 22.876], [4.291, 0.351, 21.36], [0.956, 3.86, 16.832], [8.409, 7.308, 17.626], [0.268, 9.309, 18.775], [5.803, 8.868, 18.745], [4.292, 3.853, 21.357], [0.236, 9.774, 14.717], [4.966, 4.83, 14.682], [2.261, 0.754, 16.011], [0.452, 9.096, 20.866], [8.423, 2.1, 21.06], [1.704, 2.1, 22.453], [2.85, 7.351, 22.882], [0.624, 5.397, 18.737], [3.494, 1.847, 15.288], [9.907, 5.98, 12.297], [3.733, 0.939, 12.117], [3.502, 7.347, 17.623], [4.489, 9.192, 17.067], [10.394, 4.716, 15.688], [10.369, 6.218, 16.924], [4.393, 6.505, 15.71], [9.647, 8.912, 17.112], [1.234, 0.061, 13.264], [4.014, 7.701, 14.43], [6.488, 5.88, 19.267], [4.869, 6.531, 13.115], [9.659, 6.889, 14.721], [3.908, 1.973, 17.464], [8.291, 0.978, 17.824], [8.831, 3.859, 15.927], [5.496, 1.243, 12.151]]}, "structure_after_r2SCAN": {"cell_angstrom": [10.5, 10.5, 28.0], "elements": "O O Si O O O O O O O Si O O O Si Si O O Si Si O O Si Si O O Si O Si Si O Si Si Si Si Si O Si Si O Si O Si O O O O O Si O O O O O O Si O O O O O O O Si O O Si O O O O O O Hf Hf Hf O O O Hf O O O O O Hf O O O Hf Hf Hf O O O Hf O O O O O Hf O O O O O O O Hf O O O O Hf O Hf O O Hf Hf O O O Hf O O O O O Hf O Hf Hf Hf Hf O Hf O O O Hf O Hf Ti O Ti Li O Ti O O O Li Ti Li O O O Li O O", "tags": "101000101101001011110110100000111000111111111010111100001000001000010111221122212111221111121222212112122121221211111212211122222221111211122221111111111111111111", "positions_angstrom": [[8.495, 8.744, 10.001], [10.096, 2.97, 6.04], [7.394, 4.054, 16.836], [10.276, 7.886, 8.164], [8.275, 9.634, 7.52], [0.673, 5.413, 7.282], [8.286, 4.617, 10.378], [6.567, 9.819, 5.375], [0.919, 6.118, 9.655], [7.082, 2.796, 17.799], [7.968, 6.648, 6.389], [7.431, 6.333, 13.105], [10.433, 0.871, 7.585], [6.603, 4.826, 8.381], [6.177, 6.808, 12.151], [10.237, 1.318, 6.03], [5.245, 3.704, 13.062], [7.628, 2.587, 12.584], [8.689, 1.51, 11.974], [2.225, 5.771, 10.542], [8.426, 7.992, 5.533], [3.211, 2.212, 10.995], [6.082, 2.738, 12.099], [3.906, 7.888, 7.939], [2.722, 7.331, 10.729], [9.047, 0.356, 5.406], [1.273, 0.52, 8.416], [5.052, 3.951, 6.56], [8.095, 9.594, 5.907], [8.754, 8.41, 8.472], [6.048, 3.347, 10.585], [2.723, 8.927, 10.289], [3.05, 2.854, 9.537], [2.573, 0.771, 5.876], [4.541, 2.48, 7.011], [5.128, 10.182, 6.04], [7.768, 0.209, 15.101], [0.445, 4.784, 12.392], [7.934, 9.046, 11.486], [6.476, 8.348, 11.71], [6.724, 4.697, 9.993], [3.014, 9.751, 11.647], [8.978, 6.894, 13.162], [2.945, 4.502, 9.738], [1.961, 5.294, 12.068], [2.347, 10.496, 7.312], [7.921, 0.111, 11.731], [4.578, 6.407, 7.79], [9.449, 3.54, 10.055], [0.158, 3.814, 11.114], [6.07, 5.96, 10.78], [9.078, 2.008, 10.466], [7.896, 7.128, 7.958], [5.435, 1.147, 6.722], [3.135, 2.264, 6.214], [9.962, 4.317, 7.003], [9.876, 1.362, 13.065], [4.354, 2.448, 8.617], [2.32, 7.533, 7.701], [6.473, 6.124, 6.032], [8.878, 5.3, 6.279], [1.109, 0.936, 5.195], [3.985, 8.819, 9.272], [0.96, 6.769, 8.176], [9.624, 3.639, 8.449], [4.681, 8.892, 6.926], [5.628, 5.337, 7.183], [1.755, 2.016, 8.948], [3.78, 10.468, 5.116], [8.956, 8.394, 12.559], [0.357, 4.254, 13.91], [1.471, 9.831, 9.582], [5.544, 5.618, 20.802], [6.799, 2.116, 22.384], [5.412, 1.975, 18.64], [2.924, 10.496, 17.587], [8.268, 5.621, 20.989], [5.545, 2.117, 20.802], [5.507, 0.368, 22.758], [0.484, 8.139, 15.686], [5.506, 7.373, 22.758], [1.418, 0.467, 18.808], [2.722, 1.384, 13.518], [2.286, 5.861, 17.948], [0.252, 3.869, 22.75], [9.384, 7.369, 21.277], [3.377, 3.804, 15.492], [7.513, 5.434, 17.654], [4.529, 3.846, 18.996], [9.548, 0.837, 15.043], [6.034, 10.008, 15.781], [6.801, 9.115, 22.384], [6.166, 4.246, 15.804], [3.02, 2.12, 20.998], [5.548, 9.114, 20.8], [9.382, 3.869, 21.276], [0.253, 0.368, 22.751], [9.411, 0.431, 19.162], [8.269, 9.118, 20.99], [4.978, 1.186, 15.219], [7.199, 7.664, 19.147], [4.132, 7.372, 21.288], [4.316, 0.244, 19.199], [7.949, 7.367, 22.807], [2.694, 3.869, 22.81], [4.345, 7.517, 19.133], [5.506, 3.871, 22.759], [1.706, 3.531, 19.006], [7.947, 3.869, 22.802], [1.544, 9.118, 22.383], [9.64, 3.875, 19.09], [0.252, 7.369, 22.751], [9.852, 1.517, 16.859], [6.38, 0.29, 17.76], [3.028, 4.045, 17.67], [1.609, 8.771, 17.372], [0.183, 2.166, 18.601], [0.295, 5.613, 20.794], [6.776, 8.312, 16.695], [1.546, 5.617, 22.382], [6.801, 5.619, 22.383], [9.908, 7.318, 19.119], [2.119, 7.872, 14.569], [5.003, 9.108, 14.275], [9.382, 0.37, 21.278], [3.017, 9.121, 20.998], [2.693, 0.37, 22.813], [3.018, 5.62, 20.996], [0.292, 2.117, 20.796], [7.948, 0.368, 22.805], [4.133, 0.37, 21.289], [0.84, 3.849, 16.751], [8.251, 7.315, 17.571], [0.111, 9.327, 18.702], [5.648, 8.885, 18.68], [4.134, 3.871, 21.286], [0.139, 9.77, 14.675], [4.831, 4.846, 14.61], [2.128, 0.774, 15.941], [0.294, 9.114, 20.796], [8.265, 2.118, 20.989], [1.546, 2.118, 22.382], [2.692, 7.369, 22.811], [0.478, 5.416, 18.69], [3.378, 1.867, 15.236], [9.915, 6.013, 12.208], [3.699, 0.921, 12.11], [3.351, 7.374, 17.527], [4.346, 9.226, 16.976], [10.275, 4.728, 15.635], [10.216, 6.204, 16.875], [4.294, 6.53, 15.637], [9.515, 8.903, 17.037], [1.167, 0.086, 13.256], [3.922, 7.728, 14.357], [6.278, 5.892, 19.162], [4.833, 6.553, 13.064], [9.62, 6.863, 14.643], [3.766, 1.991, 17.388], [8.141, 0.992, 17.74], [8.707, 3.864, 15.865], [5.46, 1.238, 12.131]]}, "run_times": ["melt and quench of 2 cells with the learned potential PET-MAD, 64 runs (162 atoms): 2,114 to 5,623 s each on 4 vCPUs (AMD EPYC, Intel Xeon).", "r²SCAN relaxation, 128 runs (162 atoms): 72 to 1,006 s each on 16 vCPUs (AMD EPYC, Intel Xeon).", "HSE06 single point, 4 runs (162 atoms): 407 to 1,090 s each on 16 vCPUs (AMD EPYC, Intel Xeon)."]}